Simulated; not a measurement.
{"formula": "VSb", "space_group": "Pmma", "property": "Mössbauer parameters", "of": {"nucleus": "121Sb"}, "method": {"name": "r²SCAN+rVV10", "program": "dft", "known_error": "In our tests its isomer shifts missed 16 measured ones by 0.5 mm/s on average, and its quadrupole couplings missed 83 measured ones of various elements, three of them Sb's, by 10% in the median."}, "notes": ["The parameters are for atoms at rest. Velocities are for the γ ray of 37.13 keV. The coupling is eQVzz, for the ground level's tabulated quadrupole moment Q of −543 mb (Stone, IAEA, INDC(NDS)-0833, 2021). A site's number counts its element's sites in the structure's order.", "The hyperfine field rests on the calculated magnetic order, leaves out its orbital and dipolar parts, and isn't given as a value. At Sb in Pd₂MnSb it was 15% too large (Phys. Rev. C 13, OSTI 7362589).", "The isomer shift is against InSb, from the density at the nucleus by a straight line that is fitted to the measured shifts of 16 sites. In our tests that line put InSb itself at +0.47 mm/s, and not at zero. How well it ranks similar crystals hasn't been tested.", "Spin–orbit coupling is left out, which can move the gradients at and beside Sb. In our tests it moved some heavy elements' by next to nothing, and Bi's in Bi₂Se₃ by over half.", "The gradients are those of the magnetic state, whose order, uneven filling of the orbitals or slight distortion can give a site a gradient or an asymmetry that the structure's symmetry forbids."], "caution": "The crystal's structure or ground state is in some doubt; see the notes after the results.", "structure": {"cell": {"a": 5.198, "b": 4.278, "c": 7.237}, "sites": [["V", "2a", 0, 0, 0], ["V", "2f", 0.25, 0.5, 0.1311], ["Sb", "2e", 0.25, 0, 0.3588], ["Sb", "2f", 0.25, 0.5, 0.7687]], "relaxed_in": "r²SCAN+rVV10", "starting_structure": "a calculated one from the Open Quantum Materials Database"}, "values": {"sites": {"Sb1": {"isomer_shift_mm_per_s": -1.46, "quadrupole_coupling_mm_per_s": -13.85, "Vzz_1e21_V_per_m2": 31.6, "asymmetry": 0.22, "Vzz_axis": "along a", "contact_hyperfine_field_T": null}, "Sb2": {"isomer_shift_mm_per_s": -0.56, "quadrupole_coupling_mm_per_s": -8.29, "Vzz_1e21_V_per_m2": 18.9, "asymmetry": 0.35, "Vzz_axis": "along b", "contact_hyperfine_field_T": null}}, "mean_isomer_shift_mm_per_s": -1.01}, "ground_state": {"method": "r²SCAN+rVV10", "program": "dft", "energy_above_hull_meV_per_atom": 192, "magnetic_order": "ferrimagnetic", "kind_of_order_is_decided_in_this_method": false}, "notes_on_the_results": {"notes": ["At Sb1 the calculation gives a contact hyperfine field of −14.6 T, counted as positive along the crystal's net spin moment.", "At Sb2 the calculation gives a contact hyperfine field of −19.8 T, counted as positive along the crystal's net spin moment.", "By Löwdin's projections, Sb1's valence shell holds 1.76 s and 3.40 p electrons, of which the p orbital along the axis of Vzz holds 0.95 electrons, and the two across it 1.22 each on average; Sb2's valence shell holds 1.70 s and 3.50 p electrons, of which the p orbital along the axis of Vzz holds 1.11 electrons, and the two across it 1.20 each on average. These counts move charge from anions to cations, so they compare only between sites with like neighbours, and to about 0.03 electron. In our tests such counts followed large changes of a gradient, but not always those of about 10%. In a few test crystals an s electron was worth about −19 mm/s of shift, and a p electron +1.", "The remaining notes are on the crystal's structure and ground state.", "The crystal lies 192 meV per atom above another structure of this formula, one from the Materials Project in space group Cmcm.", "DFT often gives a metal weak moments that the real one lacks, so this one's may not be real."]}, "run_times": {"this_property": ["r²SCAN+rVV10 single point with electric field gradients, 2 runs (8 atoms, spin-polarised): 76 s (1,176 k-points) and 3.2 min (2,464 k-points) on 16 vCPUs (Intel Xeon).", "r²SCAN+rVV10 single point (8 atoms, 576 k-points, spin-polarised): 51 s on 16 vCPUs (Intel Xeon).", "Together these used 85 vCPU-minutes."]}}